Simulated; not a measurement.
{"formula": "CaPdSn2", "space_group": "P2_1/m", "property": "optical response and colour of a metal", "method": {"name": "r²SCAN", "program": "dft", "known_error": "In our tests on 21 metals, its reflectance near 633 nm missed the measured one by 4 percentage points in the median, but by 19 to 28 in copper, TiN and AuAl₂, and in an earlier test by 38 in VN."}, "notes": ["The spectrum is that of independent particles, without local fields or spin–orbit coupling. The free electrons' damping isn't calculated, but taken as 0.1 eV. The transitions between bands are smeared by 0.1 eV, and their lifetimes, which would smooth peaks and dips, are left out.", "A reflectance is a flat surface's at normal incidence, and the colour is that of its mirror reflection in daylight. They and ε are means over polarisations. The film is free-standing and has that mean ε, and the sunlight is AM1.5G. The sphere is far smaller than the wavelength, and a value for a range is a mean over photon energy.", "The lowest plasmon is taken as the first energy at which ε₁ rises through zero with an ε₂ under 2, or under 5 if that zero is sharp. The strongest peak of energy loss can lie far higher. Over 8 eV ε₁ often grazes zero, so the plasmon can be many eV wide, and another zero could have counted. Its energy hasn't been tested against measurement."], "structure": {"cell": {"a": 4.435, "b": 4.427, "c": 10.201, "beta": 99.86}, "sites": [["Ca", "2e", 0.1402, 0.25, 0.2242], ["Pd", "2e", 0.3149, 0.25, 0.6582], ["Sn", "2e", 0.4045, 0.25, 0.9187], ["Sn", "2e", 0.7509, 0.25, 0.4994]], "relaxed_in": "r²SCAN", "starting_structure": "a calculated one from the Alexandria database"}, "values": {"unscreened_plasma_energy_of_free_electrons_eV": 4.72, "least_unscreened_plasma_energy_over_polarisations_eV": 3.38, "polarisation_of_plasmon_and_onset": "in the direction in which the crystal conducts best", "lowest_plasmon_eV": 12.49, "interband_onset_eV": null, "reflectance_percent": {"450 nm": 48, "550 nm": 48, "633 nm": 48, "650 nm": 48}, "permittivity_at_633_nm": {"ε1": 1.3, "ε2": 13}, "interband_ε2": {"0.5 eV": 32, "0.75 eV": 28, "1 eV": 19, "1.25 eV": 15, "1.5 eV": 14, "2 eV": 13, "3 eV": 11, "5 eV": 6.1}, "colour_CIELAB": {"L*": 75, "a*": 0, "b*": 1, "C*": 1}, "sunlight_absorbed_by_an_opaque_piece_percent": 44, "daylight_through_a_10_nm_film_percent": 32, "width_of_hyperbolic_range_eV": 0.0, "absorption_of_a_small_sphere_in_water_um2_per_um3": {"400 to 700 nm": 20, "700 to 1350 nm": 8.5}, "mean_interband_ε2_from_800_to_2500_nm": 21}, "ground_state": {"method": "r²SCAN", "program": "dft", "energy_above_hull_meV_per_atom": 40, "magnetic_order": "none"}, "notes_on_the_results": {"notes": ["The free electrons' plasma energy is 4.72 eV (5.4 along b, 5.1 nearly perpendicular to the bc plane and 3.4 at 4° from c). The plasmon is given for light polarised in the direction in which the crystal conducts best. That polarisation's ε₁ first rises through zero at 1.76 eV, but with an ε₂ of 9.9 that is too damped to count as a plasmon. The lowest zero that is sharp, or has little loss, is the plasmon at 12.49 eV.", "For light polarised in the direction in which the crystal conducts best, the ε₂ of the transitions between bands is already over 1 at 0.3 eV, the lowest energy that is looked at, so no onset is given. A clear window, in which it stays under 1 just above the plasmon, is looked for only where the plasmon lies under 5 eV.", "At 633 nm, by axis, ε is −5.0 + 12i at 6° from a, 3.2 + 13i along b and 5.7 + 15i nearly perpendicular to the ab plane. Depending on the polarisation, the reflectance runs from 43 to 56%, a contrast of 13 points.", "The absorption of a small sphere of it in water has no strong, clear peak between 0.5 and 5 eV, but rises to 79 μm² per μm³ by 5 eV. The sphere's plasmon needs ε₁ near −3.5 and a small ε₂.", "From 1.42 eV to 5.31 eV, ε₁ is negative for one polarisation and positive for another. But to count as hyperbolic it has to be larger in size than ε₂ in both, and no such range is 0.05 eV wide. Within that stretch it comes nearest at 1.88 eV, where ε is −5.5 + 13i at 4° from a and 5.7 + 15i nearly perpendicular to the ab plane.", "The remaining notes are on the crystal's structure and ground state.", "The crystal lies 40 meV per atom above another structure of this formula, one from the Materials Project in space group Cmcm."]}, "run_times": {"this_property": ["r²SCAN single point with independent-particle optics (8 atoms, 336 k-points, 168-point k-mesh for the optics, 134 bands, k·p interpolation between the k-points): 2.4 min on 4 vCPUs (Intel Xeon)."]}}